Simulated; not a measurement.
{"formula": "HfGeTe4", "space_group": "Cmc2_1", "property": "Seebeck coefficient against doping and temperature", "of": {"carriers": "electrons"}, "method": {"name": "Boltzmann equation at a constant relaxation time, on r²SCAN's bands with spin–orbit coupling and without rVV10", "program": "The DFT code and BoltzTraP2 26.3.1", "known_error": "In our tests on 18 doped crystals with gaps under 1 eV in r²SCAN, it missed 76 measured coefficients by 24 μV/K in the median, and nine in ten by under 100. Our checks add no k-points between the lines that a note describes, so a value can occasionally be off by several times what they show, above all where many bands cross near an edge, as in a supercell."}, "notes": ["Each mass is that of one parabolic band with as many electrons and the same conductivity or Seebeck coefficient. Those are of the electrons alone, and count the undoped crystal's own among them.", "The values without an axis are for grains of all orientations side by side.", "While one sign of carrier conducts, the coefficient depends on how the relaxation time changes with energy, and not on its length. The second set of values has scattering in proportion to the density of states, which in doped crystals missed measurements by more, nearly always falling short, and sometimes had the wrong sign.", "The highest power factor is sought among the dopings of 10¹⁷ to 10²¹ per cm³ that give the coefficient the carriers' own sign, and leave the Fermi level within 0.5 eV of the gap.", "Doping only moves the Fermi level in the static crystal's bands, which is crude at 10²¹ per cm³. Phonon drag and polarons are left out, and whether the crystal can be so doped or so heated isn't calculated.", "The remaining notes are on the crystal's structure and ground state.", "With spin–orbit coupling a gap in r²SCAN+rVV10 is usually too narrow, so it needn't be nearer the real one than the gap without."], "caution": "Some of these results are doubtful; see the notes after them.", "values": {"net_doping_per_cm3": [1e+18, 1e+19, 1e+20, 1e+21], "seebeck_coefficient_microvolt_per_K": {"300 K": [-469, -278, -127, -34], "600 K": [-265, -384, -209, -72], "900 K": [-30, -212, -261, -106]}, "seebeck_coefficient_with_scattering_by_density_of_states_microvolt_per_K": {"300 K": [-388, -196, -51, 8], "600 K": [21, -279, -124, -5], "900 K": [131, 3, -166, -28]}, "seebeck_coefficient_by_axis_microvolt_per_K": {"a": {"300 K": [-479, -288, -140, -38], "600 K": [-363, -401, -222, -76], "900 K": [-86, -261, -273, -110]}, "b": {"300 K": [-459, -267, -113, -25], "600 K": [-246, -364, -189, -52], "900 K": [-9, -184, -237, -81]}, "c": {"300 K": [-463, -272, -118, -33], "600 K": [-159, -370, -201, -75], "900 K": [26, -158, -257, -114]}}, "conductivity_over_relaxation_time_1e18_per_ohm_m_s": {"300 K": [0.06, 0.59, 5.1, 30], "600 K": [0.091, 0.46, 4.2, 26], "900 K": [0.54, 0.62, 3.3, 22]}, "conductivity_over_relaxation_time_by_axis_1e18_per_ohm_m_s": {"a": {"300 K": [0.076, 0.75, 7.0, 50], "600 K": [0.12, 0.65, 6.2, 44], "900 K": [0.7, 0.88, 5.0, 36]}, "b": {"300 K": [0.044, 0.43, 3.4, 15], "600 K": [0.059, 0.3, 2.6, 13], "900 K": [0.33, 0.37, 1.9, 11]}, "c": {"300 K": [0.059, 0.58, 4.8, 24], "600 K": [0.097, 0.43, 3.8, 22], "900 K": [0.58, 0.62, 2.9, 19]}}, "undoped_seebeck_coefficient_microvolt_per_K": {"300 K": 10, "600 K": -17, "900 K": -5}, "undoped_seebeck_coefficient_with_scattering_by_density_of_states_microvolt_per_K": {"300 K": 372, "600 K": 208, "900 K": 142}, "undoped_seebeck_coefficient_by_axis_microvolt_per_K": {"a": {"300 K": -210, "600 K": -146, "900 K": -60}, "b": {"300 K": -53, "600 K": -3, "900 K": 13}, "c": {"300 K": 210, "600 K": 94, "900 K": 48}}, "undoped_conductivity_over_relaxation_time_1e18_per_ohm_m_s": {"300 K": 0.00057, "600 K": 0.08, "900 K": 0.54}, "undoped_conductivity_over_relaxation_time_by_axis_1e18_per_ohm_m_s": {"a": {"300 K": 0.00058, "600 K": 0.09, "900 K": 0.69}, "b": {"300 K": 0.00039, "600 K": 0.052, "900 K": 0.33}, "c": {"300 K": 0.00075, "600 K": 0.097, "900 K": 0.59}}, "undoped_carriers_of_each_sign_per_cm3": {"300 K": 4500000000000000.0, "600 K": 8.2e+17, "900 K": 7.3e+18}, "fermi_level_above_the_conduction_band_bottom_eV": {"300 K": [-0.07, -0.01, 0.08, 0.27], "600 K": [-0.2, -0.1, 0.04, 0.24], "900 K": [-0.24, -0.19, -0.03, 0.2]}, "conductivity_mass_in_electron_masses": {"300 K": [0.47, 0.48, 0.56, 0.95], "600 K": [0.62, 0.62, 0.68, 1.1], "900 K": [0.82, 0.83, 0.87, 1.3]}, "seebeck_mass_in_electron_masses": {"300 K": [0.83, 0.85, 1.0, 1.1], "600 K": [1.0, 1.1, 1.1, 1.2], "900 K": [1.2, 1.2, 1.2, 1.3]}, "highest_power_factor_over_relaxation_time_1e10_W_per_m_K2_s": {"300 K": 8.2, "600 K": 20, "900 K": 30}, "doping_at_that_power_factor_per_cm3": {"300 K": 1e+20, "600 K": 2e+20, "900 K": 4e+20}, "seebeck_coefficient_at_that_power_factor_microvolt_per_K": {"300 K": -116, "600 K": -152, "900 K": -164}, "gap_of_these_bands_eV": 0.4}, "structure": {"cell": {"a": 3.996, "b": 16.154, "c": 11.028}, "sites": [["Hf", "4a", 0, 0.1531, 0], ["Ge", "4a", 0, 0.2716, 0.1893], ["Te", "4a", 0, 0.1208, 0.7276], ["Te", "4a", 0, 0.2231, 0.4237], ["Te", "4a", 0, 0.3982, 0.6869], ["Te", "4a", 0, 0.4805, 0.4696]], "relaxed_in": "r²SCAN+rVV10", "starting_structure": "a measured one from the Crystallography Open Database"}, "ground_state": {"method": "r²SCAN+rVV10", "program": "dft", "energy_above_hull_meV_per_atom": 0, "magnetic_order": "none"}, "notes_on_the_results": {"notes": ["The undoped crystal's own electrons and holes change the coefficient by 10 μV/K or more up to 10¹⁸ per cm³ at 600 K and up to 10¹⁹ at 900 K, and the second set's often at heavier doping and lower temperature too. Those values hang on the gap, and on giving electrons and holes the same relaxation time. r²SCAN usually makes a gap too narrow. HSE06 gives these bands a gap of 0.64 eV.", "The bands have a gap of 0.40 eV, against a gap of 0.51 eV without spin–orbit coupling.", "Within 0.3 eV of their bottom, the conduction bands have minima at the zone-boundary point k = (0, 0, 0.5) (one valley, shared by 2 bands), at the zone-boundary point k = (0, 1, 0) (one valley, 0.06 eV higher), at the zone-boundary point k = (0, 1, 0) (one valley, 0.16 eV higher) and at a point near k = (0.35, 0, 0) (2 valleys, in one spin–orbit branch, 0.29 eV higher). Here k is in the reciprocal axes of the conventional cell. Valleys with a barrier of under 15 meV between them count as one. Where the coupling parts the spins, a valley that is named for a point may lie beside it. Where two bands cross, the interpolation can make the crossing look like a valley.", "The sums count the calculated bands' states within 1.2 eV of the band edges, with BoltzTraP2's limit on the Fermi function's argument (fd._FD_XMAX) set to 60. For the second set, our script finds the mean squared velocity at each energy in bins of 0.005 meV, on up to eight randomly shifted k-meshes.", "BoltzTraP2 interpolated the bands from 429 k-points that symmetry leaves distinct, and misses further points near the edges by about 1 meV. The crystal's lattice planes lie up to 11.0 Å apart, so each k-point near a band edge was put on a line of 12 across the zone, at right angles to those planes. As a check, the sums were repeated with lines of half as many, and with a Fourier series that is smoother from one line to the next, each time with other random shifts. That changes the given tables of Seebeck coefficients and conductivities by 5% or less, with a coefficient's size taken as at least 86 μV/K and at most 500.", "The undoped values hang on the gap, and the coefficient above all on the assumption that electrons and holes have the same relaxation time. At 600 and 900 K the two sets disagree even in its sign, so the bands alone don't settle it. At 300 K they hold only for a perfect crystal, since a real one's defects can outnumber so few carriers.", "The remaining notes are on the crystal's structure and ground state.", "In r²SCAN+rVV10, a gap as narrow as this crystal's is often half the real one, or less."]}, "run_times": {"this_property": ["r²SCAN single point, 2 runs (12 atoms): 15 s (24 k-points) and 18 s (120 k-points) on 4 vCPUs.", "r²SCAN single point with band energies, 2 runs (12 atoms, 81 k-points): 27 s (bands at 8 k-points) and 53 s (bands at 99 k-points) on 4 vCPUs.", "r²SCAN+SOC single point with band energies, 4 runs (12 atoms, 81 k-points): from 34 s (bands at 12 k-points) to 86 s (bands at 70 k-points) on 16 vCPUs (AMD EPYC), summing to 4.3 min.", "r²SCAN+SOC single point with band energies, 2 runs (12 atoms, 81 k-points): 3.2 min (bands at 141 k-points) and 5.6 min (bands at 140 k-points) on 16 vCPUs (Intel Xeon).", "BoltzTraP2, band interpolation and Boltzmann transport, 3 runs (12 atoms, 24 bands): from 25 s to 38 s (both of those: 429 irreducible k-points) on 4 vCPUs (Intel Xeon), summing to 99 s.", "BoltzTraP2, band interpolation and search for valleys (12 atoms, 24 bands, 154 irreducible k-points): 7 s on 4 vCPUs (Intel Xeon).", "Together these used 3.7 vCPU-hours."]}}